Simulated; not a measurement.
{"film": "borosilicate glass with four B to 15 Si", "guest": "Ta", "charge": "+1", "method": "Plane-wave PAW DFT in our DFT code, at Γ, in fixed periodic cells with one added atom of the guest. Many starts were proposed by a learned potential, and r²SCAN found every structure here, with a cutoff of 330 eV, coarse grids and a held total spin. Energies are single points at those structures, with a free spin and the program's search for lower electronic states, in r²SCAN, r²SCAN+rVV10 and PBEsol at 570 eV, and in HSE06 and DD-PBE0 at 510 eV. (The cutoffs are smooth, and the program's warnings quote their upper ends, 10% higher.) Another method may prefer another site, spin or path than r²SCAN's. DD-PBE0 is PBE0 with 1/ε∞ of exact exchange, here 0.47. A full shell with a wide gap was tested for a magnetic state only in r²SCAN. There is no spin–orbit coupling, and no thermal or zero-point term. A cell's highest filled and lowest empty Kohn–Sham levels are given where they lie at the guest, shifted for its images, which can put them outside the gap.", "cells": "The film is modelled by 5 periodic cells, with no surface, which were chosen from 12 for a low energy and a wide gap. Each was built from chosen groups, with no dangling bond, by Wooten, Winer and Weaire's bond switching on our own rough springs, at a chosen 2.12 g/cm³, so its chemistry is assumed, and a deposited film has more defects. The learned potential PET-MAD-S 1.6 then relaxed each, with or without a brief anneal, and kept whichever of 40 or more local disturbances lowered it, and r²SCAN+rVV10 relaxed it to zero stress. This record uses 2 of them.", "check_against_measurements": "This film and charge haven't been checked. In the method's main check, which it missed, singly charged ions' barriers in SiO₂ and As₂Se₃ were about a quarter too low. Six looser comparisons were from 56% too low to 31% too high, and four disputed or doubtful measurements were missed by factors of 2 to 9.", "known_errors": "Cells' barriers scatter by a median 21% of their mean. A missed chain leaves a barrier too high, and a missed site too low. Searched twice as hard from another seed, 11 barriers under 2.8 eV moved by a mean of 7% (37% at worst). Higher ones are usually too high: 11 moved by a mean of 12% (39% at worst), mostly downwards. The RPA, at r²SCAN's structures, differed from 113 full shells' barriers by a mean of 4%, and VASP's r²SCAN from 14 barriers by 1%. In cells four times as large, 9 barriers at charge +1 moved by a mean of 1.4%, and 3 other saddles weren't found again. Real films have rarer and deeper traps, and other defects, than a few small cells do.", "film_alone": {"atoms_in_a_cell": {"Si": 30, "B": 8, "O": 72}, "density_g_per_cm3": 2.11, "r²SCAN_permittivity_at_Γ_as_a_median_of_three_cells": {"static": 3.62, "optical": 2.11}, "gap_at_Γ_eV": {"r²SCAN": 6.36, "r²SCAN+rVV10": 6.22, "PBEsol": 5.68, "HSE06": 7.48, "DD-PBE0": 10.54}}, "definitions": "A cell's barrier is the highest top on the lowest chain of hops found that takes the guest from its lowest site to a site at least 10 Å away, and counts from the lowest site. The search, in r²SCAN, pulled the guest from the low sites in many directions, ran elastic bands between some of them, converged the saddles that mattered, and relaxed to both sides of each. The other methods were run only at the first site and r²SCAN's one or two highest tops, so they can miss their own highest. It's that atom's own barrier, with no field and no other defect. The charge is the whole cell's, and the barrier has no correction for its images. The film's strain energy is that of its atoms as they stand, with the guest taken away, over the untouched film. Its lasting change compares the last site with the first, each emptied and relaxed. Two of the film's atoms count as bonded up to 0.33 Å over their covalent radii's sum, unless both are Si, Ge, B or P and they share two or more N, O or C neighbours. A bond is listed as broken or made only if their distance also changes by over 0.5 Å, and a metal's contacts with metals, Si or Ge aren't listed.", "this_charge's_mean_energy_over_the_stablest_at_mid-gap_eV": {"r²SCAN": 0.0, "HSE06": 0.0}, "mean_barrier_eV": {"r²SCAN": 3.37, "r²SCAN+rVV10": 3.29, "PBEsol": 3.1, "HSE06": 3.48, "DD-PBE0": 3.57}, "methods_spread_percent_of_r²SCAN's": 14, "methods_agree_on_the_cells'_order": true, "rates": {"about": "log₁₀ of the rate a second of such a move, from each method's mean barrier, with an assumed prefactor of 10¹³ a second, no field, and the film and the charge unchanged. An error of 0.2 eV is 1.5 powers of ten at 400 °C.", "100 °C": {"r²SCAN": -32.5, "r²SCAN+rVV10": -31.4, "PBEsol": -28.9, "HSE06": -34.0, "DD-PBE0": -35.2, "r²SCAN's_slowest_and_fastest_cells": [-36.2, -28.8]}, "400 °C": {"r²SCAN": -12.2, "r²SCAN+rVV10": -11.6, "PBEsol": -10.2, "HSE06": -13.1, "DD-PBE0": -13.7, "r²SCAN's_slowest_and_fastest_cells": [-14.3, -10.2]}}, "by_cell": {"cell 1": {"search": "327 pulls (110 of them drawing together atoms of the film that had lost a bond) and 15 bands met 237 sites and 12 converged saddles, in 24,468 force calls, of which the last 7,725 gained little or nothing.", "barrier_eV": {"r²SCAN": 3.09, "r²SCAN+rVV10": 2.97, "PBEsol": 2.51, "HSE06": 3.23, "DD-PBE0": 3.3}, "r²SCAN": {"lowest_site": {"film's_bonds_changed": {"broken": {"B–O": 2}}, "neighbours_Å": "O 1.81, O 1.88, B 2.26, B 2.28, O 2.40", "guest's_Bader_charge_e": 2.2, "cell's_moment_μB": 0, "highest_filled_level": {"over_the_film's_valence_edge_eV": 0.5, "share_on_the_guest": 0.3}, "lowest_empty_level": {"over_the_film's_valence_edge_eV": 3.39, "share_on_the_guest": 0.5}, "film's_strain_energy_eV": 11.89, "atoms_within_3.6_Å_of_the_guest_xyz": "O -1.08 -0.08 -1.45; O 1.56 0.99 -0.35; B -0.48 -2.10 0.68; B -0.83 1.87 1.01; O -1.46 -1.38 1.32; O -1.58 2.50 0.07; O -0.33 2.45 2.12; Si 2.12 2.23 -1.28; Si -2.52 0.01 -2.27; O 2.74 -1.31 1.61; O -0.41 -3.44 0.57"}, "highest_top": {"distance_from_the_lowest_site_Å": 5.0, "film's_bonds_changed_since_then": {"broken": {"Si–O": 1}, "made": {"B–O": 2}}, "neighbours_Å": "O 2.04, O 2.09, O 2.17, O 2.33, O 2.34, O 2.38, Si 2.57", "guest's_Bader_charge_e": 1.84, "cell's_moment_μB": 0.0, "guest's_Hirshfeld_moment_μB": 0.23, "highest_filled_level": {"over_the_film's_valence_edge_eV": 2.01, "share_on_the_guest": 0.39}, "lowest_empty_level": {"over_the_film's_valence_edge_eV": 3.56, "share_on_the_guest": 0.52}, "film's_strain_energy_eV": 8.42, "atoms_within_3.6_Å_of_the_guest_xyz": "O -1.76 -0.03 1.03; O 1.29 0.27 -1.62; O -1.53 -0.23 -1.52; O 0.74 -1.24 1.83; O -0.83 -2.19 -0.15; O 2.34 0.11 0.43; B 2.28 -0.55 -0.81; Si 0.14 1.75 1.88; Si 2.01 -0.15 2.04; Si 0.03 -2.63 1.22; Si -2.07 -1.79 -1.15; O 1.51 1.23 2.68; Si -1.76 0.65 -2.91; Si 1.18 1.06 -3.12; Si -3.15 0.63 1.55; O 0.32 3.29 1.37"}, "hops": [{"top_eV": 2.68, "top_is": "the highest point of a pull or a band, as no saddle converged", "neighbours_at_the_top_Å": "O 1.88, O 1.95, B 2.14, O 2.19, B 2.29, O 2.31", "next_site_eV": 1.4, "neighbours_there_Å": "O 1.84, O 1.89, B 2.10, O 2.29, O 2.46", "guest_moves_Å": 3.5, "film's_largest_move_Å": 2.0, "lesser_sites_passed": 1}, {"top_eV": 2.12, "neighbours_at_the_top_Å": "O 1.88, O 2.04, B 2.12, O 2.12, O 2.30, O 2.74", "next_site_eV": 1.64, "neighbours_there_Å": "O 1.86, O 1.95, B 2.13, O 2.22, O 2.24, Si 2.47", "guest_moves_Å": 0.4, "film's_largest_move_Å": 2.2, "lesser_sites_passed": 1}, {"top_eV": 3.09, "neighbours_at_the_top_Å": "O 2.04, O 2.09, O 2.17, O 2.33, O 2.34, O 2.38, Si 2.57", "next_site_eV": 1.74, "neighbours_there_Å": "O 1.88, O 1.91, O 2.12, O 2.57, Si 2.61, Si 2.62", "guest_moves_Å": 2.1, "film's_largest_move_Å": 1.8, "lesser_sites_passed": 3}, {"top_eV": 2.69, "neighbours_at_the_top_Å": "O 1.85, O 2.12, O 2.35, Si 2.47, O 2.61, O 2.94", "next_site_eV": 2.04, "neighbours_there_Å": "O 1.86, O 2.18, O 2.22, O 2.25, Si 2.51, O 2.63", "guest_moves_Å": 2.3, "film's_largest_move_Å": 1.1, "lesser_sites_passed": 2}, {"top_eV": 2.97, "neighbours_at_the_top_Å": "O 1.86, O 2.17, O 2.21, O 2.36, Si 2.51, O 2.55", "next_site_eV": 2.0, "neighbours_there_Å": "O 1.91, O 1.92, O 2.17, O 2.38, Si 2.65, Si 2.67", "guest_moves_Å": 1.2, "film's_largest_move_Å": 1.6}, {"top_eV": 2.93, "top_is": "the highest point of a pull or a band, as no saddle converged", "neighbours_at_the_top_Å": "O 1.89, O 2.11, O 2.22, O 2.26, Si 2.54, Si 2.64", "next_site_eV": 1.16, "neighbours_there_Å": "O 1.86, O 2.35, O 2.38, O 2.40, O 2.46, Si 2.58", "guest_moves_Å": 3.3, "film's_largest_move_Å": 1.8, "lesser_sites_passed": 6}], "film's_bonds_changed_at_the_end": {"broken": {"Si–O": 1}, "made": {"B–O": 2}}, "lasting_change_in_the_film_eV": 0.0}}, "cell 2": {"search": "754 pulls (241 of them drawing together atoms of the film that had lost a bond) and 33 bands met 516 sites and 39 converged saddles, in 56,362 force calls, of which the last 6,867 gained little or nothing. It had gone on from a lower site that was found after it first ended.", "barrier_eV": {"r²SCAN": 3.64, "r²SCAN+rVV10": 3.6, "PBEsol": 3.7, "HSE06": 3.74, "DD-PBE0": 3.85}, "r²SCAN": {"lowest_site": {"film's_bonds_changed": {"broken": {"Si–O": 4}, "made": {"Si–Si": 1, "Si–O": 1}}, "neighbours_Å": "O 1.84, O 1.88, O 1.88, O 2.39, O 2.41, Si 2.59", "cell's_moment_μB": 0, "highest_filled_level": {"over_the_film's_valence_edge_eV": 0.1, "share_on_the_guest": 0.26}, "lowest_empty_level": {"over_the_film's_valence_edge_eV": 3.44, "share_on_the_guest": 0.6}, "film's_strain_energy_eV": 14.89, "atoms_within_3.6_Å_of_the_guest_xyz": "O -1.63 -0.18 -0.83; O -0.14 -1.70 0.78; O 0.86 0.25 -1.66; O 0.60 0.50 2.26; O 2.27 0.57 0.59; Si -1.23 2.12 0.85; Si 2.22 -0.49 -2.22; Si 2.25 0.37 2.24; O -0.51 3.31 0.00; Si -2.64 0.14 -2.07; Si -0.35 -2.65 2.09; B -0.09 1.44 3.08; B 3.28 1.00 -0.31; O -0.97 2.27 2.48"}, "highest_top": {"distance_from_the_lowest_site_Å": 4.8, "film's_bonds_changed_since_then": {"broken": {"Si–Si": 1, "Si–O": 1}, "made": {"Si–O": 4}}, "neighbours_Å": "O 2.04, O 2.17, O 2.18, B 2.19, O 2.65", "guest's_Bader_charge_e": 1.42, "cell's_moment_μB": 0.0, "guest's_Hirshfeld_moment_μB": 0.06, "highest_filled_level": {"over_the_film's_valence_edge_eV": 2.1, "share_on_the_guest": 0.57}, "lowest_empty_level": {"over_the_film's_valence_edge_eV": 3.62, "share_on_the_guest": 0.66}, "film's_strain_energy_eV": 5.04, "atoms_within_3.6_Å_of_the_guest_xyz": "O -1.23 1.45 -0.73; O -1.50 -0.73 1.39; O 1.65 -0.77 -1.21; B -1.44 -1.65 0.16; O 1.66 -1.81 0.97; Si -1.99 -0.06 -1.75; O -2.48 -1.25 -0.74; O 1.67 1.67 -1.86; Si 1.93 -2.31 -0.56; B -0.88 2.61 -1.48; O -1.23 -3.00 0.47; Si 2.26 0.27 -2.42; O -1.37 -0.56 -3.17; O 0.84 -3.30 -1.14"}, "hops": [{"top_eV": 2.63, "neighbours_at_the_top_Å": "O 1.72, O 2.16, O 2.18, O 2.19, O 2.27", "next_site_eV": 1.66, "neighbours_there_Å": "O 1.86, O 2.27, O 2.37, O 2.37, Si 2.38, O 2.48", "guest_moves_Å": 1.0, "film's_largest_move_Å": 1.8, "lesser_sites_passed": 3}, {"top_eV": 3.11, "neighbours_at_the_top_Å": "O 2.16, O 2.17, O 2.23, O 2.35, O 2.45, Si 2.46", "next_site_eV": 1.55, "neighbours_there_Å": "O 1.89, O 1.89, B 2.09, O 2.22, O 2.33", "guest_moves_Å": 2.4, "film's_largest_move_Å": 1.6, "lesser_sites_passed": 6}, {"top_eV": 3.64, "neighbours_at_the_top_Å": "O 2.04, O 2.17, O 2.18, B 2.19, O 2.65", "next_site_eV": 2.19, "neighbours_there_Å": "O 1.82, O 2.23, O 2.24, Si 2.59, O 2.77", "guest_moves_Å": 3.8, "film's_largest_move_Å": 1.7, "lesser_sites_passed": 5}, {"top_eV": 3.26, "top_is": "the highest point of a pull or a band, as no saddle converged", "neighbours_at_the_top_Å": "O 1.94, O 2.20, O 2.23, Si 2.55, O 2.58", "next_site_eV": 0.35, "neighbours_there_Å": "O 1.83, O 1.86, O 1.94, O 2.28, Si 2.59", "guest_moves_Å": 0.1, "film's_largest_move_Å": 2.6, "lesser_sites_passed": 2}, {"top_eV": 3.16, "neighbours_at_the_top_Å": "O 1.87, O 1.94, O 2.10, O 2.25, O 2.27, Si 2.34", "next_site_eV": 1.27, "neighbours_there_Å": "O 1.84, O 1.84, O 1.90, O 2.32, Si 2.60", "guest_moves_Å": 2.9, "film's_largest_move_Å": 1.8, "lesser_sites_passed": 3}, {"top_eV": 2.84, "neighbours_at_the_top_Å": "O 1.87, O 1.87, O 2.31, O 2.37, O 2.89", "next_site_eV": 2.01, "neighbours_there_Å": "O 1.83, O 1.90, O 2.23, O 2.27", "guest_moves_Å": 1.6, "film's_largest_move_Å": 2.0, "lesser_sites_passed": 1}], "film's_bonds_changed_at_the_end": {"broken": {"Si–Si": 1, "Si–O": 1, "B–O": 2}, "made": {"Si–O": 4, "B–B": 1}}, "lasting_change_in_the_film_eV": 0.07}}}, "doubts": ["Some of these results are doubtful; see the notes after them."], "notes_on_the_results": {"doubts": ["At the highest top in cell 2, the state in DD-PBE0 has a moment of about 2 μB, but the structure was found with 0."]}, "run_times": ["further relaxations at one charge, in r²SCAN at the searches' cutoff, in our DFT code, 2 runs (111 atoms): 185 to 203 s each on one H100.", "a stretch of the search for hops, in r²SCAN at the searches' cutoff, in our DFT code, 6 runs (111 atoms): 397 to 3,256 s each on one H100.", "searches for saddles and their ends with a learned potential, and not DFT, 6 runs (111 atoms): 335 to 813 s each on one shared H100.", "single points in r²SCAN, with the search for lower states, in our DFT code, 8 runs (110 to 111 atoms): 59 to 1,662 s each on 8 vCPUs (AMD EPYC 9755).", "single points in r²SCAN, then r²SCAN+rVV10, then PBEsol, with the search for lower states, in our DFT code, 5 runs (111 atoms): 292 to 577 s each on 8 vCPUs (AMD EPYC 9755).", "single points in HSE06, then DD-PBE0, with the search for lower states, in our DFT code, 5 runs (111 atoms): 39 to 56 s each on one H100.", "relaxations of the film with the guest taken out, in r²SCAN at the searches' cutoff, in our DFT code, 3 runs (110 atoms): 448 to 564 s each on 4 vCPUs (AMD EPYC 9755).", "bands that could complete a lower chain, in r²SCAN at the searches' cutoff, in our DFT code (111 atoms): 103 s on one H100."]}